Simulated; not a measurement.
{"formula": "Sc5MgAu6", "space_group": "Immm", "property": "optical response and colour of a metal", "method": {"name": "r²SCAN", "program": "dft", "known_error": "In our tests on 21 metals, its reflectance near 633 nm missed the measured one by 4 percentage points in the median, but by 19 to 28 in copper, TiN and AuAl₂, and in an earlier test by 38 in VN."}, "notes": ["The spectrum is that of independent particles, without local fields or spin–orbit coupling. The free electrons' damping isn't calculated, but taken as 0.1 eV. The transitions between bands are smeared by 0.1 eV, and their lifetimes, which would smooth peaks and dips, are left out.", "A reflectance is a flat surface's at normal incidence, and the colour is that of its mirror reflection in daylight. They and ε are means over polarisations. The film is free-standing and has that mean ε, and the sunlight is AM1.5G. The sphere is far smaller than the wavelength, and a value for a range is a mean over photon energy. The dip is the lowest clear local minimum from 390 to 750 nm, and its place is only rough.", "r²SCAN puts the filled d bands of Au too high, so any transitions from them begin too low, in a true metal by some tenths of an eV.", "The lowest plasmon is taken as the first energy at which ε₁ rises through zero with an ε₂ under 2, or under 5 if that zero is sharp. The strongest peak of energy loss can lie far higher. Over 8 eV ε₁ often grazes zero, so the plasmon can be many eV wide, and another zero could have counted. Its energy hasn't been tested against measurement."], "structure": {"cell": {"a": 4.747, "b": 6.784, "c": 14.259}, "sites": [["Sc", "2a", 0, 0, 0], ["Sc", "4i", 0, 0, 0.3388], ["Sc", "4j", 0.5, 0, 0.168], ["Mg", "2d", 0.5, 0, 0.5], ["Au", "4h", 0, 0.259, 0.5], ["Au", "8l", 0, 0.2413, 0.1721]], "relaxed_in": "r²SCAN", "starting_structure": "a calculated one from the Alexandria database"}, "values": {"unscreened_plasma_energy_of_free_electrons_eV": 4.69, "least_unscreened_plasma_energy_over_polarisations_eV": 4.03, "polarisation_of_plasmon_and_onset": "along b", "lowest_plasmon_eV": 11.92, "interband_onset_eV": null, "reflectance_percent": {"450 nm": 30, "550 nm": 38, "633 nm": 52, "650 nm": 55}, "permittivity_at_633_nm": {"ε1": -4.0, "ε2": 6.5}, "dip_in_reflectance": {"wavelength_nm": 460, "reflectance_percent": 30}, "interband_ε2": {"0.5 eV": 91, "0.75 eV": 31, "1 eV": 16, "1.25 eV": 10, "1.5 eV": 7.4, "2 eV": 6.2, "3 eV": 7.7, "5 eV": 8.7}, "plasmonic_quality_−ε1/ε2_at_633_nm": 0.61, "colour_CIELAB": {"L*": 69, "a*": 9, "b*": 12, "C*": 15}, "sunlight_absorbed_by_an_opaque_piece_percent": 38, "daylight_through_a_10_nm_film_percent": 54, "width_of_hyperbolic_range_eV": 0.0, "absorption_of_a_small_sphere_in_water_um2_per_um3": {"400 to 700 nm": 28, "700 to 1350 nm": 6.8}, "mean_interband_ε2_from_800_to_2500_nm": 24}, "ground_state": {"method": "r²SCAN", "program": "dft", "energy_above_hull_meV_per_atom": 7, "magnetic_order": "none"}, "notes_on_the_results": {"notes": ["The free electrons' plasma energy is 4.69 eV (4.7 along a, 5.2 along b and 4.0 along c). The plasmon is given for light polarised along b, where the crystal conducts best. That polarisation's ε₁ first rises through zero at 2.36 eV, but with an ε₂ of 6.0 that is too damped to count as a plasmon. The lowest zero that is sharp, or has little loss, is the plasmon at 11.92 eV.", "Up to 8 eV, the mean ε₂ of the transitions between bands has a local peak of 10 at 5.8 eV. For light polarised along b, the ε₂ of the transitions between bands is already over 1 at 0.3 eV, the lowest energy that is looked at, so no onset is given. A clear window, in which it stays under 1 just above the plasmon, is looked for only where the plasmon lies under 5 eV.", "At 633 nm, depending on the polarisation, it reflects 51% along a, 51% along b and 55% along c, a contrast of 4 points.", "Between 0.5 and 5 eV, a small sphere of it in water absorbs with its most prominent peak at 2.13 eV, where its cross-section for each volume is 35 μm² per μm³ and ε is −2.7 + 6.4i for the polarisation that absorbs most. By 5 eV that cross-section has risen further, to 47. The sphere's plasmon needs ε₁ near −3.5 and a small ε₂.", "From 2.28 eV to 2.42 eV, ε₁ is negative for one polarisation and positive for another, and that is the widest of several such stretches. But to count as hyperbolic it has to be larger in size than ε₂ in both, and no such range is 0.05 eV wide. Within that stretch it comes nearest at 2.35 eV, where ε is 0.67 + 6.3i along a, −0.08 + 6.0i along b and −0.61 + 6.0i along c."]}, "run_times": {"this_property": ["r²SCAN single point with independent-particle optics (12 atoms, 243 k-points, 183 bands, k·p interpolation between the k-points): 2.9 min on 4 vCPUs (AMD EPYC)."]}}